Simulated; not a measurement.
{"material": "amorphous Si₉₃Ti₇ oxide", "nominal_atomic_percent": {"O": 66.67, "Si": 31.0, "Ti": 2.33}, "how_its_cells_were_made": "The learned potential PET-MAD-S 1.6 cooled 6 melts of about 100 atoms (starting temperature 4300 to 4500 K) at 95 to 99 K/ps, with its pressure corrected to DFT's, to 45% of their starting temperature, and then to 300 K in a few ps. VASP, in r²SCAN+rVV10 without spin, then relaxed each glass's atoms and volume at 0 K. Springs kept the hot anions from pairing. So fast a quench leaves more disorder than a real glass has, and the composition may really crystallise or unmix.", "cell": "Number 3 of 6. One cell's values scatter about the glass's.", "atoms_in_the_cell": {"O": 66, "Si": 31, "Ti": 2}, "structure": {"method": "A learned potential's quench, last relaxed in r²SCAN+rVV10 by our DFT code.", "cubic_cell_side_angstrom": 11.537, "positions_angstrom": {"O": [[2.33, 6.81, 3.64], [7.84, 2.15, 0.59], [8.76, 9.57, 3.65], [10.6, 7.27, 10.13], [8.27, 11.06, 10.99], [0.39, 7.81, 5.16], [4.82, 0.88, 4.95], [2.41, 5.94, 0.53], [9.06, 0.66, 4.44], [10.14, 1.19, 11.48], [6.47, 5.95, 6.98], [6.96, 4.37, 11.03], [7.95, 8.43, 10.36], [10.39, 5.11, 3.34], [1.69, 3.9, 7.97], [9.44, 3.63, 10.7], [1.8, 9.28, 3.34], [2.66, 5.94, 9.33], [10.65, 6.59, 1.15], [3.84, 10.99, 9.17], [10.5, 5.69, 5.96], [0.88, 2.74, 3.27], [5.5, 3.28, 3.47], [4.48, 4.91, 10.95], [5.68, 4.18, 8.72], [6.09, 7.81, 0.51], [10.59, 7.73, 7.46], [7.92, 3.04, 4.22], [11.5, 3.22, 0.75], [3.07, 1.06, 11.32], [2.2, 3.7, 10.54], [4.25, 10.36, 3.45], [1.37, 6.35, 7.09], [8.53, 0.01, 1.94], [0.85, 8.46, 0.09], [5.62, 9.19, 9.86], [5.88, 3.61, 6.07], [3.86, 5.17, 7.08], [8.67, 4.71, 1.43], [2.91, 2.87, 4.94], [2.84, 4.34, 2.85], [0.91, 0.92, 1.51], [1.5, 10.82, 10.34], [8.69, 7.04, 2.76], [9.9, 9.65, 9.29], [6.17, 6.56, 9.76], [9.88, 9.09, 0.36], [6.72, 5.44, 4.44], [10.07, 2.14, 2.64], [3.92, 8.33, 1.94], [2.27, 1.51, 8.93], [2.75, 10.6, 1.32], [2.85, 8.63, 5.59], [3.39, 1.42, 2.38], [5.1, 7.4, 5.46], [7.73, 7.68, 5.18], [6.73, 11.12, 3.85], [10.3, 3.12, 5.08], [5.24, 9.97, 5.81], [0.03, 2.58, 9.65], [4.19, 8.65, 7.78], [4.97, 6.13, 2.25], [0.96, 4.68, 4.86], [6.44, 8.32, 3.01], [0.84, 8.77, 8.98], [3.11, 8.72, 10.24]], "Si": [[3.16, 9.65, 2.53], [8.21, 3.71, 0.22], [10.69, 2.65, 10.98], [9.59, 5.85, 2.15], [2.41, 5.35, 7.83], [1.57, 9.19, 10.36], [2.5, 0.67, 1.26], [1.9, 3.71, 4.01], [2.69, 0.32, 9.92], [6.53, 6.64, 5.52], [6.44, 7.97, 10.5], [4.35, 8.65, 6.17], [11.51, 6.88, 6.43], [10.82, 8.35, 8.91], [10.88, 7.81, 0.12], [4.18, 9.4, 9.21], [2.9, 5.15, 10.74], [8.67, 0.73, 0.5], [1.82, 8.1, 4.46], [0.05, 2.21, 2.02], [5.29, 10.94, 4.53], [5.42, 7.65, 1.95], [10.88, 4.62, 4.81], [5.84, 5.01, 10.11], [8.97, 9.64, 10.64], [1.56, 2.93, 9.26], [8.3, 11.12, 3.48], [7.95, 8.16, 3.64], [6.54, 3.83, 4.57], [9.33, 2.24, 4.11], [5.43, 4.7, 7.21]], "Ti": [[3.14, 6.0, 2.23], [4.16, 2.13, 3.86]]}}, "density": {"method": "The volume that VASP's r²SCAN+rVV10 gave after the learned potential's quench.", "known_error": "It was 4% from the measured density (root mean square) in 45 oxide glasses and dense films.", "caution": "Some of these results are doubtful; see the notes after them.", "g_per_cm3": 2.19, "notes_on_the_results": {"caution": ["In this cell, 9.9% of the volume lies over 2.2 Å from any atom, where another cell of this glass has 4%. Such holes can put the density, the conductivity and the dielectric constants far under a dense film's."]}}, "thermal_conductivity": {"method": "Calculated by the harmonic theory of Allen and Feldman, in r²SCAN+rVV10 without spin, by our plane-wave PAW DFT code. That relaxed the cell's atoms again at its volume, to 0.003 eV/Å, and found its force constants by perturbation theory, at 500 eV and Γ. They were interpolated to 4×4×4 wavevectors, with the long-ranged forces of the Born charges. A mode's diffusivity sums its couplings to the others by the heat flux, and we gave that sum's delta function a Gaussian's standard deviation of 1.5 meV, which is four spacings of the lower half of the modes. The modes have Bose–Einstein statistics, and the structure is frozen at every temperature. Anharmonicity, the long free paths of sound waves, any electrons' heat and a film's interfaces are left out.", "known_error": "It usually reads low, and it failed its check on films. For about 55 bulk oxide glasses at room temperature, it gave a median 0.8 of the measured value, and 0.65 to 1.1 for eight in ten. About a quarter of those were measured as diffusivities, which we multiplied by our own heat capacities. For 19 oxide and nitride films the median was 0.8 too, but that range was 0.5 to 1.6, and it predicted the changes between one laboratory's films no better than assuming none. In–Zn and In–Ga–Zn oxides read 0.45 to 0.75, and no oxide of Hf or Zr could be checked. Other temperatures are nearly unchecked, and the cold values can be much lower still, as Si₃N₄'s was at 100 K.", "at_300_k_w_per_m_k": 0.901, "along_x_y_and_z_at_300_k_w_per_m_k": [0.945, 0.955, 0.803], "by_temperature_w_per_m_k": {"100 K": 0.456, "150 K": 0.629, "200 K": 0.749, "250 K": 0.835, "300 K": 0.901, "400 K": 0.992, "500 K": 1.05, "600 K": 1.09}}, "dielectric_response": {"method": "Perturbation theory in r²SCAN+rVV10 by our DFT code, on a shifted 2×2×2 mesh, with the ions' part from the harmonic modes at Γ. One soft mode can dominate that part in a cell.", "known_error": "These weren't themselves checked against measurements. In 356 oxide cells both constants were a median 2% above those of a method in VASP, whose static constant erred by about 25% against measured oxides. That one was 1.6 to 1.8 times too high for five of nine films with much La or Zr, and only 0.4 to 0.6 of the four highest measured constants, those of Nb₂O₅, SrTa₂O₆, LaLuO₃ and a bismuth borate.", "electronic_dielectric_constant": 2.17, "static_dielectric_constant": 3.87, "mean_born_charges_e": {"O": -1.62, "Si": 3.21, "Ti": 3.55}}, "run_times": ["r²SCAN+rVV10 relaxation, perturbation theory with a field and Allen–Feldman sums in our DFT code (99 atoms): 777 s on 16 vCPUs (AMD EPYC)."]}